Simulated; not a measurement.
{"formula": "MgCl2", "space_group": "R-3m", "property": "infrared spectrum", "method": {"name": "r²SCAN+rVV10, from the harmonic vibrations at Γ and the Born charges, with the response to a field in r²SCAN", "program": "dft", "known_error": "In our tests of r²SCAN on 200 measured infrared and Raman lines of 41 crystals, half of the frequencies were within 1.6% and nine in ten within 7%, soft ones worst, but no intensity was compared with a measurement."}, "notes": ["By symmetry, the optical modes are A1g + Eg, seen in Raman spectra alone; and A2u + Eu, seen in infrared spectra alone.", "The lines are at their harmonic, transverse frequencies. Stability away from Γ wasn't calculated. Intensities are areas, averaged over directions and for a mole of the formula as it's written. A relative one has the largest as 100, and is null where symmetry forbids the line. Brackets give the direction of the field that is absorbed. Only the main shares of the kinetic energy are given.", "The remaining notes are on the crystal's structure and ground state.", "The gap of a halide in r²SCAN+rVV10 is typically 25 to 35% too narrow, by our tests."], "values": {"infrared_active_lines": 2, "strongest_line_cm-1": 254, "its_intensity_km_per_mol": 548, "total_intensity_km_per_mol": 680, "highest_polar_longitudinal_frequency_cm-1": 401, "lines": [{"frequency_cm-1": 162, "symmetry": "Eg", "relative_intensity": null, "raman_active": true, "kinetic_energy": "Cl 100%"}, {"frequency_cm-1": 247, "symmetry": "A1g", "relative_intensity": null, "raman_active": true, "kinetic_energy": "Cl 100%"}, {"frequency_cm-1": 254, "symmetry": "Eu (⊥ c)", "relative_intensity": 100, "raman_active": false, "kinetic_energy": "Mg 74%, Cl 26%", "motion": "stretches Mg–Cl"}, {"frequency_cm-1": 350, "symmetry": "A2u (∥ c)", "relative_intensity": 24, "raman_active": false, "kinetic_energy": "Mg 74%, Cl 26%", "motion": "stretches Mg–Cl"}]}, "structure": {"cell": {"a": 3.624, "c": 17.513}, "sites": [["Mg", "3a", 0, 0, 0], ["Cl", "6c", 0, 0, 0.2553]], "relaxed_in": "r²SCAN+rVV10", "starting_structure": "a calculated one from the Materials Project"}, "ground_state": {"method": "r²SCAN+rVV10", "program": "dft", "energy_above_hull_meV_per_atom": 0, "magnetic_order": "none"}, "notes_on_the_results": {"notes": ["Only a few kinds of bond are examined in naming a mode's motion, so it may also stretch others. The measured lines, matched by symmetry and order, are from Stavrou et al. (PMC4981878; at 300 K).", "The Born charges, as means over directions and each element's atoms, are 2.02 for Mg and −1.01 for Cl. A line's dipole needn't follow from the mean Born charges, since their principal values run from 1.56 to 2.26 for Mg."]}, "run_times": {"this_property": ["r²SCAN+rVV10 finite-difference Γ-point phonons with their ground state (3 atoms, 196 k-points): 22 s on 4 vCPUs (Intel Xeon).", "r²SCAN DFPT permittivity and Born charges with their ground state (3 atoms, 196 k-points, further k-points of its own for the field's response): 10 s on 4 vCPUs (AMD EPYC).", "Together these used 2.1 vCPU-minutes."]}}